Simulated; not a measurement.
{"formula": "ZrPdAl", "space_group": "Pnma", "property": "magnetic ground state among collinear orders", "method": {"name": "r²SCAN", "program": "dft", "known_error": "On metals with no moment on V to Ni or in an f shell in our tests, it told rightly whether a magnet has a net moment or is an antiferromagnet in 4 of 7, gave moments to 7 of 18 that have no magnetic order, and made weak magnets' moments several times too large. Its competing phases and elements may have used any of our builds. Put on one zero, their energies agreed within 0.13 meV per atom in nine of ten, but about one magnetic run in fifty ended in another state."}, "notes": ["The moments are spins alone, and a site's is that within a sphere whose radius is about 0.4 of its atom's shortest bond.", "The polarisation is averaged over about 0.1 eV."], "caution": "Some of these results are doubtful; see the notes after them.", "structure": {"cell": {"a": 6.794, "b": 4.07, "c": 7.629}, "sites": [["Zr", "4c", 0.0118, 0.25, 0.1839], ["Pd", "4c", 0.1522, 0.25, 0.5688], ["Al", "4c", 0.2817, 0.25, 0.8869]], "relaxed_in": "r²SCAN", "starting_structure": "a calculated one from the Open Quantum Materials Database"}, "values": {"magnetic_order": "ferromagnetic", "kind_of_order_is_decided_in_this_method": true, "net_moment_μB_per_formula_unit": 0.61, "magnetisation_T": 0.13, "site_moments_μB": {"Zr": 0.26, "Pd": 0.08}, "spin_polarisation_at_fermi_level_percent": 8, "list_of_orders": [{"order": "parallel spins", "energy_meV_per_magnetic_atom": 0}, {"order": "no moments", "energy_meV_per_magnetic_atom": 16.4}]}, "ground_state": {"method": "r²SCAN", "program": "dft", "energy_above_hull_meV_per_atom": 58}, "notes_on_the_results": {"notes": ["By their coarse meshes of k-points, the list's energies can be several meV off.", "The crystal lies 58 meV per atom above another structure of this formula, one built by analogy with a form of ZrPtAl, in space group P-62c.", "DFT often gives a metal weak moments that the real one lacks, so this one's may not be real.", "This is the lowest state found from seven collinear starts. The list's distances and energies, per Zr, are from rougher runs with fewer k-points, on the structure relaxed from parallel spins. With the two compared states relaxed and with the full k-points, the best other state lies 9.7 meV per Zr higher."]}}